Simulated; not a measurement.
{"formula": "SrCaMgSbAs", "space_group": "Cmc2_1", "property": "refractive index and optical absorption", "method": {"name": "r²SCAN+rVV10 by independent particles, moved to HSE06's gap, without excitons, local fields, phonons or spin–orbit coupling", "program": "dft", "known_error": "In our tests on 54 crystals with direct gaps over 1.2 eV, it missed the refractive index measured below the gap by 3% on average, while Abbe numbers were about a quarter too high, and absorption near the edge was often only half the measured."}, "notes": ["If p, d or f levels of Sb form a band edge, spin–orbit coupling mixes them, which can brighten a weak or forbidden transition, though not one that parity forbids, and can shrink the spread between polarisations.", "The onsets share the error of HSE06's gap. In our tests on 150 semiconductors to which it gave 1 to 4 eV, HSE06 missed the measured gap by 0.3 eV on average, and was up to about 1 eV too narrow in ionic ones.", "Coordinates of k are in the reciprocal axes of the conventional cell.", "The remaining notes are on the crystal's structure and ground state.", "The gap in r²SCAN+rVV10 is typically 20 to 30% too narrow, by our tests.", "With spin–orbit coupling a gap in r²SCAN+rVV10 is usually too narrow, so it needn't be nearer the real one than the gap without."], "caution": "Some of these results are doubtful; see the notes after them.", "values": {"refractive_index_at_long_wavelengths": 2.88, "electronic_permittivity": 8.3, "refractive_index_at_589_nm": 3.47, "refractive_index_at_589_nm_by_polarisation": {"along a": 3.4, "along b": 3.52, "along c": 3.5}, "birefringence_at_long_wavelengths": 0.024, "birefringence_at_589_nm": 0.122, "abbe_number": null, "onset_of_direct_absorption_at_1_per_μm_eV": 1.77, "onset_above_band_gap_eV": 0.21, "onset_of_direct_absorption_at_10_per_μm_eV": 2.61, "direct_absorption_at_589_nm_per_μm": 3.3, "efficiency_of_an_ideal_solar_cell_0.5_μm_thick_by_direct_absorption_percent": 23.5}, "structure": {"cell": {"a": 4.494, "b": 17.094, "c": 7.605}, "sites": [["Sr", "4a", 0, 0.2106, 0], ["Ca", "4a", 0, 0.0344, 0.3557], ["Mg", "4a", 0, 0.4036, 0.1879], ["Sb", "4a", 0, 0.4348, 0.5639], ["As", "4a", 0, 0.1676, 0.5975]], "relaxed_in": "r²SCAN+rVV10", "starting_structure": "a calculated one from the Open Quantum Materials Database"}, "ground_state": {"method": "r²SCAN+rVV10", "program": "dft", "energy_above_hull_meV_per_atom": 0, "magnetic_order": "none"}, "notes_on_the_results": {"notes": ["Every transition is moved up by 0.24 eV, which makes the least direct gap 1.67 eV, as in HSE06. The band gap in HSE06 is 1.56 eV, and without phonons nothing is absorbed between the two.", "The transition across r²SCAN+rVV10's least direct gap, at the zone-boundary point k = (0, 1, 0), is weak: its Kane energy 2|p|²/m is 0.20 eV, as a mean over polarisations (0.00 along a, 0.00 along b and 0.60 along c). The first transition at that point whose mean Kane energy is 1 eV or more lies 1.06 eV higher.", "Some polarisation reaches 1 per μm at 1.74 eV, and at 1.97 eV all of them do, a spread of 0.23 eV. By axis, it is first reached at 1.74 eV along a, 1.97 eV along b and 1.80 eV along c.", "Up to 9 eV, the mean ε₂, smoothed, has peaks of 14 at 3.2 eV and 14 at 4.0 eV.", "Light of 589 nm lies above the direct gap, so the index there is the real part of a complex one, which we haven't tested and which can change fast with the wavelength. The mean index rises by 0.4335 from 656 to 486 nm, for an Abbe number of 5.7, which doesn't count, since the crystal absorbs at or near those wavelengths.", "Sunlight (AM1.5G) offers 26.9 mA/cm² above the band gap of 1.56 eV, of which a film 500 nm thick on a mirror, with no reflection at its front, absorbs 20.3 by direct transitions. With only the radiative loss of a perfect absorber with that gap, a film's efficiency would be 23.5%.", "Spin–orbit coupling, which is left out, narrows the least direct gap by 0.12 eV, and may move the onsets by as much."]}, "run_times": {"this_property": ["HSE06 single point with band energies (10 atoms, 48 k-points, bands at 1 k-point): 36 s on 16 vCPUs (AMD EPYC).", "r²SCAN+rVV10 single point with independent-particle optics, 2 runs (10 atoms, 60 k-points): 66 s (1 k-point for the optics, 37 empty bands) and 12 min (72 empty bands) on 4 vCPUs (Intel Xeon).", "Together these used 63 vCPU-minutes."]}}